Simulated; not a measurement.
{"formula": "Y8AuTe4Se3", "space_group": "R-3m", "property": "relaxed structure and formation energy", "method": {"name": "r²SCAN+rVV10", "program": "dft"}, "notes": ["A learned potential took the relaxation's first steps, and DFT finished it. No distortion of lower symmetry was looked for, except any that an order of spins or orbitals brings, so the crystal may be unstable against one.", "The values with spin–orbit coupling rest on a further run, with no atom moved. All the others leave it out.", "The hull is built from a list of measured and predicted phases of these elements, in the same method. Most of those were relaxed by a learned potential and then loosely by DFT, which in a few left the potential's cell as it was.", "In our tests the cohesive energies of 22 transition metals missed by 0.4 eV per atom on average, and a compound carries its elements' errors in proportion.", "The states at the Fermi level are averaged over about 0.1 eV.", "A label such as Y1 counts that element's sites, in the structure's order.", "The formation energy is relative to hcp Y (ferromagnetic in r²SCAN+rVV10, unlike the real metal; the moments lower that metal by about 40 meV per Y atom), fcc Au, trigonal Te and trigonal Se.", "Our list of phases has no other structure of this formula, so none was compared."], "values": {"formation_energy_eV_per_atom": -1.688, "energy_above_hull_meV_per_atom": 19, "cohesive_energy_eV_per_atom": 5.23, "band_gap_eV": 0.0, "states_at_fermi_level_per_eV_per_atom": 0.52, "unenhanced_sommerfeld_coefficient_mJ_per_K2_per_mol_of_atoms": 1.22, "density_g_per_cm3": 6.41, "volume_Å3_per_atom": 26.79, "magnetic_order": "none", "formation_energy_with_spin_orbit_eV_per_atom": -1.693, "band_gap_with_spin_orbit_eV": 0.0, "states_at_fermi_level_with_spin_orbit_per_eV_per_atom": 0.49, "dimensions_of_bonding": 3, "is_polar": false, "nearest_neighbours_Å": {"Y–Au": 2.82, "Y–Se": 2.89, "Y–Te": 3.08}, "neighbours": {"Y1": "3 Se at 2.89 Å and 3 Te at 3.11 Å [YSe₃Te₃ octahedron, angles 85 to 93°]", "Y2": "1 Au at 2.82 Å, 2 Se at 2.91 Å and 3 Te (2 at 3.08 and 1 at 3.17 Å)", "Au": "6 Y at 2.82 Å [octahedron]", "Te1": "6 Y at 3.17 Å", "Te2": "6 Y (4 at 3.08 and 2 at 3.11 Å)", "Se": "6 Y (2 at 2.89 and 4 at 2.91 Å)"}, "shortest_distances_of_other_pairs_Å": {"Y–Y": 3.9}, "lowest_mixture_of_other_formulas": [{"formula": "Y2TeSe", "space_group": "P6_3/mmc", "share_of_atoms": 0.75, "formation_energy_eV_per_atom": -1.85, "structure_is_by_analogy": true}, {"formula": "Y6AuTe5", "space_group": "C2/m", "share_of_atoms": 0.15, "formation_energy_eV_per_atom": -1.502, "structure_is_from": "Alexandria"}, {"formula": "YAu", "space_group": "Cmcm", "share_of_atoms": 0.1, "formation_energy_eV_per_atom": -0.939, "structure_is_from": "the Materials Project"}], "energy_above_that_mixture_meV_per_atom": 19}, "structure": {"cell": {"a": 8.407, "c": 21.015}, "sites": [["Y", "6c", 0, 0, 0.259], ["Y", "18h", 0.1617, 0.8383, 0.0739], ["Au", "3a", 0, 0, 0], ["Te", "3b", 0, 0, 0.5], ["Te", "9d", 0.5, 0, 0.5], ["Se", "9e", 0.5, 0, 0]], "relaxed_in": "r²SCAN+rVV10", "before_relaxation": {"source": "a calculated one from the Alexandria database", "space_group": "R-3m", "cell": {"a": 8.456, "c": 21.108}, "sites": [["Y", "6c", 0, 0, 0.2605], ["Y", "18h", 0.1642, 0.8358, 0.0743], ["Au", "3a", 0, 0, 0], ["Te", "3b", 0, 0, 0.5], ["Te", "9d", 0.5, 0, 0.5], ["Se", "9e", 0.5, 0, 0]]}}, "notes_on_the_results": {"notes": ["Through its 3 Te and 3 Se, Y1 shares edges with 12 Y, and corners with 6 Y (Y–Se/Te–Y 180°). Through its 3 Te and 2 Se, Y2 shares edges with 8 Y, and corners with 9 Y (Y–Se/Te–Y 83 to 180°). That count leaves out Au.", "No lower state came from starting with parallel spins."], "on_the_method": {"known_error": "On compounds with a large volume per atom in our tests, it missed measured formation enthalpies by 0.06 eV per atom and volumes by 1.7% on average. Its competing phases and elements may have used any of our builds. Put on one zero, their energies agreed within 0.13 meV per atom in nine of ten, but about one magnetic run in fifty ended in another state."}}, "run_times": {"relaxation_and_ground_state": ["The learned potential PET-MAD, first guess at the structure, which DFT may not use (16 atoms): 12 s on 4 vCPUs (Intel Xeon).", "r²SCAN+rVV10 single point, 2 runs (16 atoms): 28 s (108 k-points, light settings) and 34 s (3×3×3 k-mesh, spin-polarised) on 4 vCPUs (Intel Xeon).", "r²SCAN+rVV10 single point, 3 runs (16 atoms): from 10 s to 11 s (both of those: 108 k-points, spin-polarised, light settings) on 16 vCPUs, summing to 32 s.", "r²SCAN+rVV10 relaxation (16 atoms, 108 k-points, 5 steps): 12 s on 16 vCPUs (AMD EPYC).", "r²SCAN+rVV10 single point with band energies (16 atoms, 5×5×5 k-mesh, bands at 65 k-points): 16 s on 16 vCPUs (AMD EPYC).", "r²SCAN+rVV10 single point with density of states (16 atoms, 50 k-points, 400-point k-mesh for the density of states): 10 s on 16 vCPUs (AMD EPYC).", "r²SCAN+rVV10+SOC single point with density of states (16 atoms, 50 k-points, 400-point k-mesh for the density of states): 25 s on 16 vCPUs (AMD EPYC).", "Together these used 30 vCPU-minutes."]}}